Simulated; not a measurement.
{"reaction": "[Au(H₂O)₂]⁺ + C₃H₄N₂ ⇌ [Au(C₃H₄N₂)(H₂O)]⁺ + H₂O", "what": "Binding of C₃H₄N₂, to give Au(I) with 1 × imidazole, at a net charge of +1", "ligand": {"name": "imidazole", "as_a_neutral_molecule": "C₃H₄N₂", "SMILES_without_its_movable_protons,_and_with_its_donors_numbered": "c1c[n-:1]c[n:2]1"}, "about": "An equilibrium in water at 25 °C and infinite dilution, of the sort that decides what wet etches, cleans and polishes dissolve and keep in solution. A complex here has one central atom, and is given in its lowest form found, with whatever number of bound waters that has. Ions and ligands are crossed to fill series, so many of these species would really precipitate, polymerise or react further, or form too slowly to be seen, and none of that is considered.", "series": ["Binding of C₃H₄N₂, to give M(I) with 1 × imidazole, at a net charge of +1", "Binding of L, with a charge of 0, to give Au(I) with 1 × L, at a net charge of +1", "Binding of C₃H₄N₂, to give Au(I) with n × imidazole, at a net charge of +1"], "method": {"solvent": "There are two models of the water, both inside a continuum. The fuller one gives each solute 12 explicit outer waters, beyond any that are bound to its centre. The other has no outer waters. The continuum has no hydrogen bonds, and hydrates small or highly charged ions too weakly, so without outer waters a reaction that neutralises charge is often too favourable by many powers of ten.", "structures": "The learned potential OrbMol-v2, with a cheap continuum and corrections from DFT, searched the number of bound waters, the donors, the protons' places, the shape and the conformation. The lowest forms were then relaxed in B3LYP-D4 by PySCF, in C-PCM water with SMD's radii, with def2-SVP on H to F, def2-TZVP on heavier atoms (less the main groups' f functions), and diffuse functions on N, chalcogens and halogens. They were ranked by their free energy in ωB97M-V, the main method, less 8 kJ/mol for each bound water, which is our estimate of its gain from outer waters. The lowest was given outer waters, as were any close second and any likely form with one or two more bound waters, which may last only among outer ones. The lowest of those was then taken, by that method and the potential's vibrations, or by DFT's own where those were in doubt. It's used in every method. The model with no outer waters uses the form from which that cluster was begun, which needn't be its own lowest. Except under its clusters, a species is described below as it is with no outer waters.", "outer_waters": "The learned potential searched about 250 arrangements of the outer waters on that form, and B3LYP-D4 relaxed the whole of the likeliest cluster in which the solute keeps its protons and ligands. Its vibrations are from one-sided differences of DFT's forces, less the potential's estimate of their anharmonic error. A solute X has the chemical potential of X(H₂O)₁₂, less that of (H₂O)₁₂ at a twelfth of the liquid's concentration. One minimum so stands for the liquid's many arrangements. Bound waters may come off as it relaxes, which leaves more than 12 outer ones, and those further ones are subtracted at water's own chemical potential. The solute's conformation isn't searched again among the waters, so it may keep an inner hydrogen bond that they would really open. A free ligand, or an ion with only water's ligands, usually has the mean of two or three independent searches. Any CCSD(T) value with outer waters is ωB97M-V's, plus what CCSD(T) changes in the reaction without them, in which each proton is for this counted as H₃O⁺ less H₂O. There is none if a species has another form among the waters.", "free_energies": "All methods share the terms for nuclear motion: a rigid rotor with B3LYP-D4's unscaled harmonic vibrations, from differences of its forces, with Grimme's free-rotor entropy for modes under about 100 cm⁻¹. Small imaginary wavenumbers, which waters' nearly free turns often give, count as real. The terms include the spin's multiplicity and the symmetry number, which for a complex and its clusters is that of its donors on the nearest ideal polyhedron, halved if it's chiral and its ligand isn't. A linear complex has the whole molecule's, if that is larger. Other forms, conformers and orbital degeneracy aren't counted. Solutes are at 1 mol/L, and water is the pure liquid.", "energies": "Final energies are single points by PySCF, in the def2-TZVPD basis with density fitting, in SMD's continuum of water at 25 °C, with SMD18's radii for Br and I and at least 2 Å for each metal. Elements past Kr have def2's scalar-relativistic core potentials, and there is no other relativity, no spin–orbit coupling and no counterpoise correction. The second continuum is C-PCM, with 1.2 times the van der Waals radii (1.32 Å for H, and at least 2.4 Å for metals) and no surface tensions. The values in a vacuum are on the same structures. There most ions with two or more negative charges don't bind their last electrons, which only the basis holds in. CCSD(T) is a composite estimate of its basis limit in a vacuum, with ωB97M-V's solvation energy added: Hartree–Fock in quadruple zeta, MP2's correlation extrapolated from triple and quadruple zeta (both by PySCF), and Psi4's DLPNO-CCSD(T) less its local MP2 in triple zeta, with its normal cut-offs, but for a tight one on pairs and looser ones on triples. The bases are jun-cc-pV(n+d)Z for H, B to F and Al to Cl, cc-pwCVnZ for the d block, and aug-cc-pwCVnZ less its highest diffuse shell for the heavier p block, with core potentials from Cu on. The d block's outer cores and the heavier p block's d shells are correlated, and other cores are frozen. On 14 small reactions of ours, the local approximation was 0.014 eV (0.6% of their mean size) from canonical CCSD(T) on average, and at most 0.04 eV (3%), and bound every complex a little too weakly.", "water": "With outer waters, a water molecule's chemical potential is the step from (H₂O)₁₂ to (H₂O)₁₃, by the means of about 16 searches of each. Without them, it's that of one molecule in the continuum, at 55.34 mol/L.", "properties": "Charges, spins and Wiberg's bond orders are of ωB97M-V's orbitals in SMD, in intrinsic atomic orbitals that are built on the free atoms' Hartree–Fock orbitals. The frontier levels are that calculation's too, where the lowest empty one is often a diffuse state, and the dipole is about the centre of mass.", "tests": "Of 464 species that were searched again with twice the starts, 13 came out over 14 kJ/mol lower with outer waters, which is 2.5 powers of ten in a constant, and 13 as much higher. The largest fall was 25 kJ/mol. Of 925 searches of outer waters on ions that had several, 1 ended over 25 kJ/mol above their middle one, or the lower of two. Such a stray is left out, but wouldn't be noticed in a complex with a ligand, which nearly always has only one. In 189 reactions with no outer waters, ωB97M-V/def2-QZVPPD was 2.9 kJ/mol from the main method on average (4.2% of their free energies' mean size). In 189 reactions with no outer waters, ωB97M-V by Psi4 was 0.9 kJ/mol from the main method on average (1.3% of their free energies' mean size).", "runs": "The runs below include those on rival forms, whose warnings needn't apply to the forms that are used."}, "results": [{"model": "with 12 outer waters", "equation": "[Au(H₂O)₂]⁺ + C₃H₄N₂ ⇌ [Au(C₃H₄N₂)(H₂O)]⁺ + H₂O", "known_error": "Against 553 binding constants that were measured, or follow from measured constants, ωB97M-V's values with 12 outer waters were 2.5 powers of ten off on average (50% of their mean size), with a mean error of +1.8. The other methods' average misses were: PBE0-D3(BJ) 3.3, r²SCAN-D4 2.9, CCSD(T) 2.5 (on 131). Between like-charged cases that differ only in the ion or the ligand, the 2741 changes were off by 67% of their measured mean size, and 92% of the 1754 of a power of ten or more had the right sign. Within one oxidation state, the 2708 changes were off by 67% of their measured mean size, and 92% of the 1736 of a power of ten or more had the right sign. The check of ωB97M-V, whose marks were 2 powers of ten, 50% and 85%, was missed. For the 270 with a ligand that we class, like this one, as binding by one donor, the mean error was +0.3, with a standard deviation of 1.9. For the 8 with this case's charges, the mean error was +0.3, with a standard deviation of 1.5. For the 24 with this ligand, the mean error was +1.0, with a standard deviation of 1.2. Too few have this ion to give an error for those.", "scatter": "Independent searches of one solute's outer waters scatter by about 6 kJ/mol, which here is a standard deviation of about 1.3 in the value.", "log₁₀ K of binding": {"ωB97M-V": 9.4, "PBE0-D3(BJ)": 9.3, "r²SCAN-D4": 8.7, "CCSD(T)": 11.1}, "agreement": "The 4 methods agree in sign, and span 2.4, or 26% of ωB97M-V's value. They share the structures and the model of the water, whose errors aren't in that spread."}, {"model": "with no outer waters", "equation": "[Au(H₂O)₂]⁺ + C₃H₄N₂ ⇌ [Au(C₃H₄N₂)(H₂O)]⁺ + H₂O", "known_error": "Against 553 binding constants that were measured, or follow from measured constants, ωB97M-V's values with no outer waters were 9.3 powers of ten off on average (185% of their mean size), with a mean error of +9.3. The other methods' average misses were: PBE0-D3(BJ) 10.0, r²SCAN-D4 10.1, LC-ωPBE-D3(BJ) 10.4, CCSD(T) 9.1 (on 188). Between like-charged cases that differ only in the ion or the ligand, the 2741 changes were off by 121% of their measured mean size, and 93% of the 1754 of a power of ten or more had the right sign. Within one oxidation state, the 2708 changes were off by 120% of their measured mean size, and 93% of the 1736 of a power of ten or more had the right sign. The check of ωB97M-V, whose marks were 2 powers of ten, 50% and 85%, was missed. For the 270 with a ligand that we class, like this one, as binding by one donor, the mean error was +6.9, with a standard deviation of 5.1. For the 8 with this case's charges, the mean error was +3.2, with a standard deviation of 1.3. For the 24 with this ligand, the mean error was +1.2, with a standard deviation of 1.1. Too few have this ion to give an error for those.", "log₁₀ K of binding": {"ωB97M-V": 13.2, "PBE0-D3(BJ)": 14.9, "r²SCAN-D4": 14.8, "LC-ωPBE-D3(BJ)": 14.7, "CCSD(T)": 14.9}, "agreement": "The 5 methods agree in sign, and span 1.7, or 13% of ωB97M-V's value. They share the structures and the model of the water, whose errors aren't in that spread.", "in_another_continuum": {"ωB97M-V in C-PCM": 15.6}}], "free_energy's_parts_kJ_per_mol": {"ωB97M-V energy in a vacuum": -161.8, "ωB97M-V SMD solvation": 71.5, "B3LYP-D4 nuclear motion, with spin and symmetry": 15.2, "total with no outer waters": -75.1, "ωB97M-V change to the model with outer waters": 21.6, "total with 12 outer waters": -53.5}, "species": [{"species": "[Au(H₂O)₂]⁺", "spin": "singlet", "coordination_number": 2, "shape": "linear", "bonds_to_the_centre": [{"donor": "H₂O", "B3LYP-D4_lengths_Å": [2.071, 2.071], "ωB97M-V_bond_orders": [0.32, 0.32]}], "ωB97M-V_charges_e": {"Au": 0.61, "H₂O, on average": 0.2}, "most_positive_proton": {"on": "O", "ωB97M-V_charge_e": 0.456, "B3LYP-D4_bond_length_Å": 0.975}, "ωB97M-V_levels_eV": {"highest filled": -10.307, "lowest empty": 0.31}, "ωB97M-V_dipole_D": 3.7, "ωB97M-V_SMD_solvation_energy_kJ_per_mol": -307.2, "CCSD_T1_diagnostic": 0.0131, "B3LYP-D4_zero_point_energy_kJ_per_mol": 132.3, "B3LYP-D4_symmetric_stretch_of_the_bonds_to_the_centre_cm⁻¹": 413, "symmetry_number": 2, "searched": {"relaxations by the learned potential": 264, "constitutions ranked by DFT": 5, "forms that DFT began to relax": 6}, "its_clusters_with_outer_waters": [{"hydrogen_bonds_given_to_the_outer_waters": 4, "hydrogen_bonds_taken_from_them": 1, "ωB97M-V_charge_on_them_e": 0.39, "B3LYP-D4_bonds_to_the_centre_Å": {"H₂O": [2.047, 2.049]}, "ωB97M-V_chemical_potential_less_that_with_no_outer_waters_kJ_per_mol": -19.6}, {"hydrogen_bonds_given_to_the_outer_waters": 4, "hydrogen_bonds_taken_from_them": 0, "ωB97M-V_charge_on_them_e": 0.42, "B3LYP-D4_bonds_to_the_centre_Å": {"H₂O": [2.046, 2.055]}, "ωB97M-V_chemical_potential_less_that_with_no_outer_waters_kJ_per_mol": -24.2}, {"hydrogen_bonds_given_to_the_outer_waters": 4, "hydrogen_bonds_taken_from_them": 0, "ωB97M-V_charge_on_them_e": 0.4, "B3LYP-D4_bonds_to_the_centre_Å": {"H₂O": [2.044, 2.048]}, "ωB97M-V_chemical_potential_less_that_with_no_outer_waters_kJ_per_mol": -22.8}]}, {"species": "C₃H₄N₂", "spin": "singlet", "the_ligands'_movable_protons_are_on": {"ring N": 1}, "most_positive_proton": {"on": "N", "ωB97M-V_charge_e": 0.364, "B3LYP-D4_bond_length_Å": 1.018}, "ωB97M-V_most_negative_donor's_charge_e": -0.49, "ωB97M-V_levels_eV": {"highest filled": -8.855, "lowest empty": 1.302}, "ωB97M-V_dipole_D": 5.42, "ωB97M-V_SMD_solvation_energy_kJ_per_mol": -39.2, "CCSD_T1_diagnostic": 0.0121, "B3LYP-D4_zero_point_energy_kJ_per_mol": 186.9, "symmetry_number": 1, "searched": {"relaxations by the learned potential": 132, "constitutions ranked by DFT": 1, "forms that DFT began to relax": 1}, "its_clusters_with_outer_waters": [{"hydrogen_bonds_given_to_the_outer_waters": 1, "hydrogen_bonds_taken_from_them": 1, "ωB97M-V_charge_on_them_e": -0.06, "ωB97M-V_chemical_potential_less_that_with_no_outer_waters_kJ_per_mol": 12.3}, {"hydrogen_bonds_given_to_the_outer_waters": 1, "hydrogen_bonds_taken_from_them": 2, "ωB97M-V_charge_on_them_e": -0.07, "ωB97M-V_chemical_potential_less_that_with_no_outer_waters_kJ_per_mol": 14.3}, {"hydrogen_bonds_given_to_the_outer_waters": 1, "hydrogen_bonds_taken_from_them": 2, "ωB97M-V_charge_on_them_e": -0.08, "ωB97M-V_chemical_potential_less_that_with_no_outer_waters_kJ_per_mol": 11.4}]}, {"species": "[Au(C₃H₄N₂)(H₂O)]⁺", "spin": "singlet", "coordination_number": 2, "shape": "linear", "opposite_each_other": ["H₂O and ring N of C₃H₄N₂"], "bonds_to_the_centre": [{"donor": "ring N of C₃H₄N₂", "B3LYP-D4_lengths_Å": [2.007], "ωB97M-V_bond_orders": [0.47]}, {"donor": "H₂O", "B3LYP-D4_lengths_Å": [2.089], "ωB97M-V_bond_orders": [0.28]}], "ωB97M-V_charges_e": {"Au": 0.53, "C₃H₄N₂": 0.29, "H₂O": 0.18}, "the_ligands'_movable_protons_are_on": {"ring N": 1}, "most_positive_proton": {"on": "O", "ωB97M-V_charge_e": 0.453, "B3LYP-D4_bond_length_Å": 0.974}, "ωB97M-V_levels_eV": {"highest filled": -9.497, "lowest empty": 0.665}, "ωB97M-V_dipole_D": 2.06, "ωB97M-V_SMD_solvation_energy_kJ_per_mol": -244.1, "CCSD_T1_diagnostic": 0.0128, "B3LYP-D4_zero_point_energy_kJ_per_mol": 260.2, "symmetry_number": 1, "searched": {"relaxations by the learned potential": 176, "constitutions ranked by DFT": 5, "forms that DFT began to relax": 8}, "B3LYP-D4_harmonic_wavenumbers_cm⁻¹": "91 97 108 200 240 271 432 585 621 651 686 760 762 856 896 928 974 1081 1100 1142 1215 1285 1371 1464 1544 1587 1590 3283 3294 3300 3591 3712 3779", "B3LYP-D4_atoms_Å": "Au 0.000 0.000 0.000; C 0.604 3.792 -1.667; C 0.364 2.448 -1.768; N 0.321 1.921 -0.486; C 0.530 2.922 0.370; N 0.704 4.061 -0.320; H 0.711 4.566 -2.423; H 0.221 1.830 -2.650; H 0.559 2.848 1.454; O -0.327 -1.990 0.545; H 0.282 -2.610 0.104; H 0.880 4.974 0.097; H -1.225 -2.301 0.331", "its_clusters_with_outer_waters": [{"hydrogen_bonds_given_to_the_outer_waters": 3, "hydrogen_bonds_taken_from_them": 1, "ωB97M-V_charge_on_them_e": 0.25, "B3LYP-D4_bonds_to_the_centre_Å": {"ring N of C₃H₄N₂": [2.01], "H₂O": [2.064]}, "ωB97M-V_chemical_potential_less_that_with_no_outer_waters_kJ_per_mol": 3.1}], "the_first_cluster's_B3LYP-D4_atoms_Å": "Au 0.000 0.000 0.000; C -0.671 2.919 -2.940; C -0.598 1.611 -2.532; N -0.256 1.600 -1.190; C -0.128 2.871 -0.800; N -0.372 3.686 -1.837; H -0.905 3.358 -3.905; H -0.763 0.696 -3.092; H 0.134 3.210 0.199; O 0.305 -1.602 1.265; H 0.059 -2.487 0.843; H -0.326 4.724 -1.771; H -0.317 -1.543 2.064; O 1.057 3.698 2.316; H 1.190 3.877 3.259; H 1.691 2.968 2.097; O 0.647 -0.669 5.020; H 0.515 0.244 5.318; H 1.339 -0.614 4.319; O -1.391 -4.344 3.024; H -0.719 -4.869 3.485; H -1.088 -4.302 2.086; O 1.666 5.863 0.740; H 1.906 6.594 1.330; H 1.443 5.106 1.339; O 0.504 -5.483 -1.481; H 0.771 -6.342 -1.118; H 1.321 -5.111 -1.850; O 2.800 1.735 1.545; H 2.685 0.875 2.015; H 2.544 1.545 0.628; O -0.056 6.408 -1.301; H -0.858 6.824 -0.951; H 0.530 6.270 -0.513; O -1.285 -1.623 3.336; H -1.329 -2.608 3.413; H -0.685 -1.291 4.049; O -2.946 -2.607 -0.437; H -3.051 -1.909 0.258; H -2.795 -2.117 -1.259; O -0.668 -3.844 0.392; H -0.249 -4.430 -0.283; H -1.500 -3.478 -0.005; O 2.408 -0.683 2.855; H 3.202 -1.231 2.954; H 1.825 -1.169 2.231; O -3.207 -0.702 1.551; H -2.553 -0.950 2.244; H -2.856 0.119 1.171"}], "run_times": ["a search by a learned potential (OrbMol-v2, with a cheap continuum), with single points by B3LYP-D4 in C-PCM water in PySCF, 3 runs (3 to 9 atoms): 18 to 55 s each on 8 vCPUs (AMD EPYC).", "relaxation of the likeliest forms by B3LYP-D4 in C-PCM water, in PySCF, 4 runs (3 to 10 atoms): 17 to 96 s each on 4 vCPUs (AMD EPYC).", "a search by a learned potential (OrbMol-v2, with a cheap continuum), with single points and forces by B3LYP-D4 in C-PCM water in PySCF, 2 runs (10 to 16 atoms): 76 to 229 s each on 8 vCPUs (AMD EPYC).", "vibrations by B3LYP-D4 in C-PCM water, in PySCF, 4 runs (3 to 13 atoms): 5 to 466 s each on 4 vCPUs (AMD EPYC, Intel Xeon).", "def2-TZVPD single points in PySCF, in four functionals in SMD water, and in ωB97M-V also in C-PCM and a vacuum, 6 runs (3 to 13 atoms): 11 to 232 s each on 4 vCPUs (AMD EPYC, Intel Xeon).", "a search for forms with more bound waters by a learned potential (OrbMol-v2, with a cheap continuum), with single points by B3LYP-D4 in C-PCM water in PySCF, 2 runs (10 to 16 atoms): 23 to 37 s each on 8 vCPUs (AMD EPYC, Intel Xeon).", "a search of outer waters by a learned potential (OrbMol-v2, with a cheap continuum), 7 runs (43 to 49 atoms): 537 to 800 s each on 32 vCPUs (AMD EPYC, Intel Xeon).", "relaxation with outer waters by B3LYP-D4 in C-PCM water, in PySCF, 7 runs (43 to 49 atoms): 338 to 556 s each on 16 vCPUs (AMD EPYC, Intel Xeon).", "vibrations with outer waters by B3LYP-D4 in C-PCM water, in PySCF, 8 runs (43 to 49 atoms): 1,080 to 1,331 s each on 32 vCPUs (AMD EPYC, Intel Xeon).", "def2-TZVPD single points in PySCF, in three functionals in SMD water, 3 runs (43 atoms): 1,108 to 1,358 s each on 8 vCPUs (AMD EPYC, Intel Xeon).", "def2-TZVPD single points in PySCF, in three functionals in SMD water, 4 runs (45 to 49 atoms): 519 to 917 s each on 16 vCPUs (AMD EPYC, Intel Xeon).", "relaxation of the likeliest forms by B3LYP-D4 in C-PCM water, in PySCF (16 atoms): 349 s on 8 vCPUs (Intel Xeon)."]}